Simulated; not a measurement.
{"formula": "Pd2Pt9Cu", "space_group": "P4/mmm", "property": "electric field gradients and quadrupole couplings", "method": {"name": "r²SCAN", "program": "dft", "known_error": "In our tests on 74 crystals, none a known magnet or with a U, 83 quadrupole couplings lay typically 10% from the measured ones, but small ones can be far off, and in four salts with nearly degenerate d orbitals Fe's Mössbauer splittings were mostly 1.6 to 3 times too large."}, "notes": ["Spin–orbit coupling is left out, which can move the gradients at and beside Pt. In our tests it moved some heavy elements' by next to nothing, and Bi's in Bi₂Se₃ by over half.", "The gradients are those of the magnetic state, whose order, uneven filling of the orbitals or slight distortion can give a site a gradient or an asymmetry that the structure's symmetry forbids."], "caution": "Some of these results are doubtful; see the notes after them.", "structure": {"cell": {"a": 3.896, "c": 11.787}, "sites": [["Pd", "2g", 0, 0, 0.3316], ["Pt", "1c", 0.5, 0.5, 0], ["Pt", "2e", 0, 0.5, 0.5], ["Pt", "2h", 0.5, 0.5, 0.3299], ["Pt", "4i", 0, 0.5, 0.161], ["Cu", "1a", 0, 0, 0]], "relaxed_in": "r²SCAN", "starting_structure": "a calculated one from the Alexandria database"}, "values": {"sites": null}, "ground_state": {"method": "r²SCAN", "program": "dft", "energy_above_hull_meV_per_atom": 4, "magnetic_order": "ferromagnetic", "kind_of_order_is_decided_in_this_method": false}, "notes_on_the_results": {"notes": ["The gradients are for atoms at rest. Vzz is the tensor's principal value of largest size, in 10²¹ V/m², and η its asymmetry. A site's number counts its element's sites in the structure's order. None is given as a value, since a gradient at Pt didn't settle.", "At Pt1, Vzz = −2.97 along c and η = 0.", "At Pt2, Vzz = +2.41 at right angles to c and η = 0.20. A coarser mesh of k-points changes it by 14%.", "At Pt3, Vzz = −0.33 along c and η = 0. A coarser mesh of k-points changes it by 6%.", "The gradient at Pt4 didn't settle, since its Vzz of about +0.56 changes by 0.33 on a coarser mesh of k-points.", "By Löwdin's projections, Pt1's d orbitals hold 8.95 electrons, and dxy + dx²−y² − (dxz + dyz)/2 − dz² is +0.12, with z along the axis of Vzz; Pt2's d orbitals hold 8.95 electrons, and dxy + dx²−y² − (dxz + dyz)/2 − dz² is +0.07, with z along the axis of Vzz; Pt3's d orbitals hold 8.95 electrons, and dxy + dx²−y² − (dxz + dyz)/2 − dz² is +0.04, with z along the axis of Vzz. These counts move charge from anions to cations, so they compare only between sites with like neighbours, and to about 0.03 electron. A positive imbalance makes Vzz more positive, but uneven p orbitals, which aren't counted, often outweigh it.", "Vzz at other sites: Pd −1.62, Cu +0.42.", "At another element's site that isn't called unsure, a coarser mesh of k-points may change the gradient by up to a quarter, or by 0.04 × 10²¹ V/m² where it is small.", "The remaining notes are on the crystal's structure and ground state.", "The magnetic order is undecided, since the lowest states are too close to rank with confidence. DFT often gives a metal weak moments that the real one lacks, so this one's may not be real.", "The moments vanish in a run with spin–orbit coupling, so the magnetic order that is given may exist only without it."]}, "run_times": {"this_property": ["r²SCAN single point with electric field gradients, 2 runs (12 atoms, spin-polarised, 800 eV cutoff): 74 s (486 k-points) and 2.4 min (1,024 k-points) on 16 vCPUs (AMD EPYC).", "r²SCAN single point (12 atoms, 486 k-points, spin-polarised): 59 s on 16 vCPUs (AMD EPYC).", "Together these used 74 vCPU-minutes."]}}